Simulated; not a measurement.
{"series": "Core levels after a step on hydroxylated monoclinic ZrO₂(-111), with 4.5 bridging OH per nm²: first a precursor of Hf binds at O–H and loses NMe₂ as HNMe₂; and in this step the grafted group loses NMe₂ as HNMe₂ to another O–H", "what_changes": "the rest of the precursor", "about": "These values are gathered from the members' own records, and the series may have further members that aren't given here. A pair of members is compared in the methods that have both. The methods disagree on it if two put it in opposite orders, each by more than any stated margin, and it's otherwise too close to tell if one is within that margin. Signs are counted likewise. A percentage is null where the mean size is within the margin. Agreement between methods doesn't show that they're right.", "quantities": [{"quantity": "Hf 4f7/2 binding energy from the clean face's vacuum level, in eV", "methods_and_checks": ["Plane-wave PAW DFT in VASP 6.6.1, as the difference of total energies with and without a core hole, corrected on a surface for the hole's periodic images. Each functional takes the same structure, which r²SCAN+rVV10 in our DFT code relaxed, mostly from a learned potential's proposal. Each element's binding energies are tied to one measured line, so the functionals' agreement on their size shows little, and it's their changes between members that test them. The runs have a frozen core, and on our test molecules r²SCAN's 2p shifts of Al, Si, P and S were on average 6 to 7% larger than all-electron PySCF's, by up to 0.6 eV, and some metals' were off by as large a share or more. A small shift whose initial- and final-state parts nearly cancel can be off by a larger one. A member with unlike atoms of an element gives the sort that its note names. Unless the quantity names an element, that atom can be of another element from one member to the next, as the one that binds comes first. Outside metals each face has its own zero, its vacuum level, so a change of binding energy between faces includes that of their potentials, and spectra wouldn't show it as it stands. Members can differ in their site and coverage, and their own records have the known errors."], "members": [{"member": "Hf(NMe₂)₄", "note": "4f7/2 of Hf in C4H12HfN2, bonded to 2 N, and to 4 O of the surface; its own record has a doubt; its sort is unchecked against measurements", "r²SCAN": 19.94, "HSE06": 19.89, "PBEsol": 19.67}, {"member": "HfCp(NMe₂)₃", "note": "4f7/2 of Hf in C7H11HfN, bonded to N and 5 C, and to 2 O of the surface; its sort is unchecked against measurements", "r²SCAN": 20.51, "HSE06": 20.45, "PBEsol": 20.24}], "agreement": {"margin": 0.1, "all methods": {"on_each_member's_sign": {"agree": 2, "disagree": 0}, "on_each_pair's_order": {"agree": 1, "disagree": 0}}, "HSE06 against r²SCAN": {"on_each_member's_sign": {"agree": 2, "disagree": 0}, "on_each_pair's_order": {"agree": 1, "disagree": 0}, "mean_difference": -0.055, "mean_absolute_difference_as_percent_of_the_mean_size": 0.3, "mean_absolute_difference_in_changes_between_members_as_percent_of_their_mean_size": 1.8}, "PBEsol against r²SCAN": {"on_each_member's_sign": {"agree": 2, "disagree": 0}, "on_each_pair's_order": {"agree": 1, "disagree": 0}, "mean_difference": -0.27, "mean_absolute_difference_as_percent_of_the_mean_size": 1.3, "mean_absolute_difference_in_changes_between_members_as_percent_of_their_mean_size": 0.0}}}, {"quantity": "N 1s binding energy from the clean face's vacuum level, in eV", "methods_and_checks": ["Plane-wave PAW DFT in VASP 6.6.1, as the difference of total energies with and without a core hole, corrected on a surface for the hole's periodic images. Each functional takes the same structure, which r²SCAN+rVV10 in our DFT code relaxed, mostly from a learned potential's proposal. Each element's binding energies are tied to one measured line, so the functionals' agreement on their size shows little, and it's their changes between members that test them. The runs have a frozen core, and on our test molecules r²SCAN's 2p shifts of Al, Si, P and S were on average 6 to 7% larger than all-electron PySCF's, by up to 0.6 eV, and some metals' were off by as large a share or more. A small shift whose initial- and final-state parts nearly cancel can be off by a larger one. A member with unlike atoms of an element gives the sort that its note names. Unless the quantity names an element, that atom can be of another element from one member to the next, as the one that binds comes first. Outside metals each face has its own zero, its vacuum level, so a change of binding energy between faces includes that of their potentials, and spectra wouldn't show it as it stands. Members can differ in their site and coverage, and their own records have the known errors."], "members": [{"member": "Hf(NMe₂)₄", "note": "1s of N in C4H12HfN2, bonded to 2 C and Hf, and to Zr of the surface; its own record has a doubt; its sort is unchecked against measurements", "r²SCAN": 402.59, "HSE06": 402.68, "PBEsol": 402.78}, {"member": "HfCp(NMe₂)₃", "note": "1s of N in C7H11HfN, bonded to 2 C and Hf, and to Zr of the surface; its sort is unchecked against measurements", "r²SCAN": 402.85, "HSE06": 402.92, "PBEsol": 403.04}], "agreement": {"margin": 0.1, "all methods": {"on_each_member's_sign": {"agree": 2, "disagree": 0}, "on_each_pair's_order": {"agree": 1, "disagree": 0}}, "HSE06 against r²SCAN": {"on_each_member's_sign": {"agree": 2, "disagree": 0}, "on_each_pair's_order": {"agree": 1, "disagree": 0}, "mean_difference": 0.08, "mean_absolute_difference_as_percent_of_the_mean_size": 0.0, "mean_absolute_difference_in_changes_between_members_as_percent_of_their_mean_size": 7.7}, "PBEsol against r²SCAN": {"on_each_member's_sign": {"agree": 2, "disagree": 0}, "on_each_pair's_order": {"agree": 1, "disagree": 0}, "mean_difference": 0.19, "mean_absolute_difference_as_percent_of_the_mean_size": 0.0, "mean_absolute_difference_in_changes_between_members_as_percent_of_their_mean_size": 0.0}}}, {"quantity": "C 1s binding energy from the clean face's vacuum level, in eV", "methods_and_checks": ["Plane-wave PAW DFT in VASP 6.6.1, as the difference of total energies with and without a core hole, corrected on a surface for the hole's periodic images. Each functional takes the same structure, which r²SCAN+rVV10 in our DFT code relaxed, mostly from a learned potential's proposal. Each element's binding energies are tied to one measured line, so the functionals' agreement on their size shows little, and it's their changes between members that test them. The runs have a frozen core, and on our test molecules r²SCAN's 2p shifts of Al, Si, P and S were on average 6 to 7% larger than all-electron PySCF's, by up to 0.6 eV, and some metals' were off by as large a share or more. A small shift whose initial- and final-state parts nearly cancel can be off by a larger one. A member with unlike atoms of an element gives the sort that its note names. Unless the quantity names an element, that atom can be of another element from one member to the next, as the one that binds comes first. Outside metals each face has its own zero, its vacuum level, so a change of binding energy between faces includes that of their potentials, and spectra wouldn't show it as it stands. Members can differ in their site and coverage, and their own records have the known errors."], "members": [{"member": "Hf(NMe₂)₄", "note": "1s of C in C4H12HfN2, bonded to 3 H and N; its own record has a doubt; its sort is unchecked against measurements", "r²SCAN": 290.06, "HSE06": 290.07, "PBEsol": 290.06}, {"member": "HfCp(NMe₂)₃", "note": "1s of C in C7H11HfN, bonded to 3 H and N; its sort is unchecked against measurements", "r²SCAN": 290.21, "HSE06": 290.25, "PBEsol": 290.18}], "agreement": {"margin": 0.1, "all methods": {"on_each_member's_sign": {"agree": 2, "disagree": 0}, "on_each_pair's_order": {"agree": 1, "disagree": 0}}, "HSE06 against r²SCAN": {"on_each_member's_sign": {"agree": 2, "disagree": 0}, "on_each_pair's_order": {"agree": 1, "disagree": 0}, "mean_difference": 0.025, "mean_absolute_difference_as_percent_of_the_mean_size": 0.0, "mean_absolute_difference_in_changes_between_members_as_percent_of_their_mean_size": 20.0}, "PBEsol against r²SCAN": {"on_each_member's_sign": {"agree": 2, "disagree": 0}, "on_each_pair's_order": {"agree": 1, "disagree": 0}, "mean_difference": -0.015, "mean_absolute_difference_as_percent_of_the_mean_size": 0.0, "mean_absolute_difference_in_changes_between_members_as_percent_of_their_mean_size": 20.0}}}, {"quantity": "shift from the substrate's own line, of a surface atom that the species has changed, in eV", "methods_and_checks": ["Plane-wave PAW DFT in VASP 6.6.1, as the difference of total energies with and without a core hole, corrected on a surface for the hole's periodic images. Each functional takes the same structure, which r²SCAN+rVV10 in our DFT code relaxed, mostly from a learned potential's proposal. Each element's binding energies are tied to one measured line, so the functionals' agreement on their size shows little, and it's their changes between members that test them. The runs have a frozen core, and on our test molecules r²SCAN's 2p shifts of Al, Si, P and S were on average 6 to 7% larger than all-electron PySCF's, by up to 0.6 eV, and some metals' were off by as large a share or more. A small shift whose initial- and final-state parts nearly cancel can be off by a larger one. A member with unlike atoms of an element gives the sort that its note names. Unless the quantity names an element, that atom can be of another element from one member to the next, as the one that binds comes first. Outside metals each face has its own zero, its vacuum level, so a change of binding energy between faces includes that of their potentials, and spectra wouldn't show it as it stands. Members can differ in their site and coverage, and their own records have the known errors."], "members": [{"member": "Hf(NMe₂)₄", "note": "1s of surface O bonded to Zr, and to Hf of the species; its own record has a doubt; its sort is unchecked against measurements", "r²SCAN": -1.09, "HSE06": -1.11, "PBEsol": -1.05}, {"member": "HfCp(NMe₂)₃", "note": "3d5/2 of surface Zr bonded to 7 O, and to N of the species; its sort is unchecked against measurements", "r²SCAN": 0.24, "HSE06": 0.26, "PBEsol": 0.22}], "agreement": {"margin": 0.1, "all methods": {"on_each_member's_sign": {"agree": 2, "disagree": 0}, "on_each_pair's_order": {"agree": 1, "disagree": 0}}, "HSE06 against r²SCAN": {"on_each_member's_sign": {"agree": 2, "disagree": 0}, "on_each_pair's_order": {"agree": 1, "disagree": 0}, "mean_difference": 0.0, "mean_absolute_difference_as_percent_of_the_mean_size": 3.0, "mean_absolute_difference_in_changes_between_members_as_percent_of_their_mean_size": 3.0}, "PBEsol against r²SCAN": {"on_each_member's_sign": {"agree": 2, "disagree": 0}, "on_each_pair's_order": {"agree": 1, "disagree": 0}, "mean_difference": 0.01, "mean_absolute_difference_as_percent_of_the_mean_size": 4.5, "mean_absolute_difference_in_changes_between_members_as_percent_of_their_mean_size": 4.5}}}]}